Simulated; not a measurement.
{"formula": "Cu2P7", "space_group": "C2/m", "property": "point defect", "of": {"defect": "interstitial H"}, "method": {"name": "HSE06 supercell at one k-point, with the atoms held where r²SCAN left them after a search in PBEsol, and corrected for its size", "program": "VASP 6.6.1, with our DFT code for the band gap and the permittivities, and pydefect 0.10.1 for the correction"}, "notes": ["Charges from +1 to −1 were calculated, in a supercell of 108 atoms whose images lie 12.6 Å apart. There, at one mean-value k-point, away from Γ, VASP relaxed 13 defect structures with PBEsol, and then, with r²SCAN, the best at each charge that the defect held. A relaxation stops, often at its first step in the second functional, once it is predicted to gain under 4 meV more in the first or 8 meV in the second, and that gain is counted. One that runs out of steps may have up to 50 meV left. The size correction (after Kumagai and Oba) uses a static permittivity of 12.8 to 13.3 by axis.", "Only its likeliest places were calculated, so a lower one may have been missed. Only the nearest neighbours are listed, so longer bonds may be left out."], "structure": {"cell": {"a": 12.646, "b": 7.243, "c": 14.646, "beta": 107.51}, "sites": [["Cu", "4i", 0.0337, 0, 0.3557], ["Cu", "4i", 0.1562, 0, 0.9669], ["Cu", "4i", 0.2813, 0, 0.5732], ["Cu", "4i", 0.3809, 0, 0.2061], ["P", "4i", 0.1042, 0, 0.796], ["P", "4i", 0.2233, 0, 0.4074], ["P", "4i", 0.3462, 0, 0.0442], ["P", "4i", 0.472, 0, 0.6445], ["P", "8j", 0.0192, 0.2538, 0.5781], ["P", "8j", 0.0924, 0.2646, 0.0181], ["P", "8j", 0.1195, 0.3425, 0.1692], ["P", "8j", 0.2017, 0.2422, 0.6225], ["P", "8j", 0.2053, 0.2346, 0.7758]], "relaxed_in": "r²SCAN", "starting_structure": "a calculated one from the Materials Project"}, "values": {"host_band_gap_eV": 1.29, "stable_charges": [1, -1], "transition_levels": [{"charges": "+1/-1", "above_valence_band_eV": 0.74, "below_conduction_band_eV": 0.55}]}, "ground_state": {"method": "r²SCAN", "program": "our DFT code", "energy_above_hull_meV_per_atom": 0, "magnetic_order": "none"}, "notes_on_the_results": {"notes": ["VASP then ran HSE06 on three of the defect's structures and on the perfect cell, with the atoms held. Those are the states that were stable in r²SCAN or might become so, and the hybrid hasn't tested any other charge. The valence-band top is the perfect cell's highest level, moved by r²SCAN's step from its k-point to the true top, and the gap of 1.3 eV is HSE06's by our DFT code.", "As the Fermi level rises through the gap, the defect's charge goes from +1 to −1. (+1/−1) lies 0.74 eV above the valence-band top and 0.55 eV below the conduction-band bottom. It takes more than one electron at once (negative U), and there the charge 0 lies 0.19 eV higher.", "Counting from the valence-band top, the study from r²SCAN's energies, in the same gap, has (+1/−1) at 0.76 eV.", "At a charge of +1, it has 1 P at 1.43 Å. At a charge of −1, it has 1 P at 1.42 Å.", "The remaining notes are on the crystal's structure and ground state.", "At its size, the gap in r²SCAN is typically 20 to 40% too narrow, by our tests, and can be under half the real one."], "on_the_method": {"known_error": "This sort of defect wasn't checked systematically, but donors' levels deeper than 0.1 eV were 0.3 eV from measured ones on average, and anion vacancies' 0.5 eV."}}, "run_times": {"this_property": ["Our DFT code, r²SCAN single point (36 atoms, 15 k-points): 27 s on 4 vCPUs (Intel Xeon Platinum 8223CL).", "Our DFT code, HSE06 single point with band energies (36 atoms, 30 k-points, bands at 1 k-point): 8.2 min on 32 vCPUs (Intel Xeon).", "Our DFT code, r²SCAN single point with band energies (36 atoms, 32 k-points, bands at 4 k-points): 19 s on 4 vCPUs (AMD EPYC 9R45).", "Our DFT code, r²SCAN DFPT Γ-point phonons, permittivity and Born charges with their ground state (36 atoms, 64 k-points, further k-points of its own for the field's response): 10 min on 16 vCPUs (Intel Xeon 6975P-C).", "pydefect, finite-size charge corrections, 15 runs: 2 to 3 s each on 4 vCPUs, summing to 32 s.", "Its runs, timed or not, include those on the perfect crystal, and the semilocal search for the defect's structures."]}}